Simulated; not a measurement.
{"formula": "AlP2O6F", "space_group": "C2/c", "property": "elastic stiffness", "method": {"name": "r²SCAN, from the stresses under small strains with the atoms relaxed, at 0 K", "program": "dft", "known_error": "In our tests of r²SCAN on semiconductors and insulators without moments, the bulk modulus was typically 6% from the measured one (167 crystals), and the shear modulus 4%, mostly too high (57)."}, "notes": ["The remaining notes are on the crystal's structure and ground state.", "The gap in r²SCAN is typically 20 to 30% too narrow, by our tests."], "caution": "Some of these results are doubtful; see the notes after them.", "structure": {"cell": {"a": 10.874, "b": 11.795, "c": 4.139, "beta": 111.33}, "sites": [["Al", "4e", 0, 0.231, 0.25], ["P", "8f", 0.237, 0.4183, 0.5657], ["O", "8f", 0.1257, 0.1187, 0.366], ["O", "8f", 0.1282, 0.3412, 0.3722], ["O", "8f", 0.2168, 0.4562, 0.9073], ["F", "4e", 0, 0.7678, 0.25]], "relaxed_in": "r²SCAN", "starting_structure": "a calculated one from the Alexandria database"}, "values": {"bulk_modulus_GPa": null, "shear_modulus_GPa": null, "young_modulus_GPa": null, "poisson_ratio": null, "elastically_stable": null, "elastic_constants_GPa": null, "density_g_per_cm3": 2.74}, "ground_state": {"method": "r²SCAN", "program": "dft", "energy_above_hull_meV_per_atom": 89, "magnetic_order": "none"}, "notes_on_the_results": {"notes": ["A strain of about 1% moves atoms by up to 0.49 Å, and that cell ends about 17 meV per atom below the relaxed crystal. So the crystal is unstable, or only a small barrier keeps it from a lower structure, and there are no reliable elastic constants. Atoms of the site O1, counting that element's sites in the structure's order, move furthest, one of them roughly along [1−10], under the strain ε₅ = −1.5%, ε₆ = +1.5% (x along a and y in the plane of a and b).", "A linear fit to the stresses all the same gives, in GPa, C₁₁ = 118, C₁₂ = 10.0, C₁₃ = 46.7, C₂₂ = 131, C₂₃ = 39.1, C₃₃ = 143, C₄₄ = 71.3, C₅₅ = 33.6, C₆₆ = 39.7, C₁₅ = 21.2, C₂₅ = −10.1, C₃₅ = 14.0, C₄₆ = 20.1 (atoms relaxed under strains of about 1%, x along a and y in the plane of a and b). Hill's mean of those gives a bulk modulus of 62.7 GPa and a shear modulus of 44.1 GPa. These numbers may be far off, and don't count as results.", "That fit includes the lower structure's stress, so its numbers aren't this crystal's."]}, "run_times": {"this_property": ["r²SCAN relaxation in a fixed cell for the elastic constants, 8 runs (20 atoms, 81 k-points): from 12 s (5 steps) to 70 s (11 steps) on 16 vCPUs, summing to 4.0 min."]}}